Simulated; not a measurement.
{"formula": "Tb2O2Te", "space_group": "I4/mmm", "property": "relaxed structure and formation energy", "method": {"name": "r²SCAN", "program": "our DFT code", "known_error": "On compounds of trivalent lanthanides with 4f in the core in our tests, it missed measured volumes by 1.5% and five formation enthalpies by 0.1 eV per atom on average. Its competing phases and elements may have used one too. Put on one zero, their energies agreed within 0.13 meV per atom in nine of ten, but about one magnetic run in fifty ended in another state."}, "notes": ["A learned potential took the relaxation's first steps, and DFT finished it. No distortion of lower symmetry was looked for, except any that an order of spins or orbitals brings, so the crystal may be unstable against one.", "The values with spin–orbit coupling rest on a further run, with no atom moved. All the others leave it out. In our tests on six compounds, our DFT code and VASP differed by 0.01 eV per atom on average in the coupling's effect on the formation energy.", "The hull is built from a list of measured and predicted phases of these elements, in the same method. Most of those were relaxed by a learned potential and then loosely by DFT, which in a few left the potential's cell as it was.", "Tb is calculated as trivalent, with its 4f electrons held in the core, so their moment and levels are left out. Its PAW file is pslibrary's, regenerated with an added f projector that was set by agreement with VASP.", "The gap in r²SCAN is typically 20 to 30% too narrow, by our tests.", "Its values with spin–orbit coupling are our DFT code's without it, plus the changes that VASP finds in r²SCAN, since our DFT code can't add it with our PAW files that hold 4f electrons in the core."], "structure": {"cell": {"a": 3.932, "c": 12.508}, "sites": [["Tb", "4e", 0, 0, 0.3377], ["O", "4d", 0, 0.5, 0.25], ["Te", "2a", 0, 0, 0]], "relaxed_in": "r²SCAN", "before_relaxation": {"source": "a measured one from the Crystallography Open Database", "space_group": "I4/mmm", "cell": {"a": 3.939, "c": 12.454}, "sites": [["Tb", "4e", 0, 0, 0.3389], ["O", "4d", 0, 0.5, 0.25], ["Te", "2a", 0, 0, 0]]}}, "values": {"formation_energy_eV_per_atom": -3.278, "energy_above_hull_meV_per_atom": 0, "band_gap_eV": 1.55, "gap_is_direct": false, "least_direct_gap_eV": 2.69, "density_g_per_cm3": 8.2, "volume_Å3_per_atom": 19.34, "magnetic_order_without_4f_moments": "none", "formation_energy_with_spin_orbit_eV_per_atom": -3.264, "band_gap_with_spin_orbit_eV": 1.51, "least_direct_gap_with_spin_orbit_eV": 2.41, "dimensions_of_bonding": 3, "is_polar": false, "nearest_neighbours_Å": {"Tb–O": 2.25, "Tb–Te": 3.44}, "neighbours": {"Tb": "4 O at 2.25 Å and 4 Te at 3.44 Å [TbO₄Te₄ square antiprism]", "O": "4 Tb at 2.25 Å", "Te": "8 Tb at 3.44 Å"}, "shortest_distances_of_other_pairs_Å": {"Tb–Tb": 3.54}, "lowest_mixture_of_other_formulas": [{"formula": "Tb2O3", "space_group": "Ia-3", "share_of_atoms": 0.667, "formation_energy_eV_per_atom": -3.864, "structure_is_from": "the Materials Project"}, {"formula": "Tb2Te3", "space_group": "Fddd", "share_of_atoms": 0.333, "formation_energy_eV_per_atom": -1.692, "structure_is_from": "the Materials Project"}], "energy_above_that_mixture_meV_per_atom": -138}, "measured": ["Measured at an unlisted temperature: a = 3.939 Å and c = 12.454 Å (Weber and Schleid, Zeitschrift für anorganische und allgemeine Chemie 625, 1833, 1999; COD 1522152). The relaxed volume is 0.1% larger. In the measured cell, the relaxed fractional coordinates put every atom within 0.02 Å of its measured place.", "Measured: volume 19.32 Å³/atom (diffraction)."], "notes_on_the_results": {"notes": ["The formation energy is relative to hcp Tb (with weak ferromagnetic 5d moments in r²SCAN; another order or stacking of that metal may lie slightly lower), O₂ molecules and trigonal Te.", "Learned potentials relaxed some other structures of this formula and put them higher, and DFT didn't calculate them. The nearest are in space groups P6_3/mmc and P-3m1, and are estimated to lie about 80 and 85 meV per atom higher.", "The relaxed crystal is itself among the listed phases, one from the Materials Project, and the Materials Project or the COD lists a sample in its space group.", "Formation energies here have false steps from one lanthanide to the next. In our tests against measurement, and relative to La₂O₃, the sesquioxides in plain r²SCAN are bound too weakly by 0.4 eV for each Pr, 0.25 for Nd and 0.1 for Sm, and too strongly for Tb to Tm. The steps are smaller in alloys. The energy above the hull mostly cancels these steps. These calculations overstate the lanthanides' contraction. In our r²SCAN tests against measured cells, insulators' volumes were typically 2% too large with Pr or Nd and 1 to 2% too small with Dy to Tm, against 0.5% too large with Y, La or Lu.", "No moments survive from a start with parallel spins.", "The band gap is indirect, from a point near k = (0.42, 0, 0) to the zone-boundary point k = (0.5, 0.5, 0). The least direct gap lies at the zone-boundary point k = (0, 0, 1). Here k is in the reciprocal axes of the conventional cell.", "In VASP's r²SCAN, the gap with spin–orbit coupling is 1.49 eV, against 1.53 eV without it."]}, "run_times": {"relaxation_and_ground_state": ["Our DFT code, r²SCAN single point, 2 runs (5 atoms): 6 s (100 k-points, spin-polarised) and 6 s (400 k-points) on 4 vCPUs (AMD EPYC).", "Our DFT code, r²SCAN relaxation (5 atoms, 100 k-points, 6 steps): 8 s on 4 vCPUs (AMD EPYC).", "Our DFT code, r²SCAN single point with band energies, 2 runs (5 atoms, 100 k-points): 4 s (bands at 20 k-points) and 6 s (bands at 61 k-points) on 4 vCPUs (AMD EPYC)."]}}